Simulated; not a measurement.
{"formula": "SrCu6Ga4", "space_group": "P-6m2", "property": "relaxed structure and formation energy", "method": {"name": "r²SCAN", "program": "dft", "known_error": "On alloys and other crystals with few anions or none in our tests, it missed measured formation enthalpies by 0.05 eV per atom and volumes by 1.5% on average. Its competing phases and elements may have used any of our builds. Put on one zero, their energies agreed within 0.13 meV per atom in nine of ten, but about one magnetic run in fifty ended in another state."}, "notes": ["A learned potential took the relaxation's first steps, and DFT finished it. No distortion of lower symmetry was looked for, except any that an order of spins or orbitals brings, so the crystal may be unstable against one.", "The hull is built from a list of measured and predicted phases of these elements, in the same method. Most of those were relaxed by a learned potential and then loosely by DFT, which in a few left the potential's cell as it was.", "In our tests the cohesive energies of 22 transition metals missed by 0.4 eV per atom on average, and a compound carries its elements' errors in proportion.", "The states at the Fermi level are averaged over about 0.1 eV.", "A label such as Cu1 counts that element's sites, in the structure's order.", "The formation energy is relative to fcc Sr (ferromagnetic in r²SCAN, unlike the real metal; the moments lower that metal by about 8 meV per Sr atom), fcc Cu and α-Ga.", "Our list of phases has no other structure of this formula, so none was compared."], "values": {"formation_energy_eV_per_atom": -0.165, "energy_above_hull_meV_per_atom": 86, "cohesive_energy_eV_per_atom": 3.48, "band_gap_eV": 0.0, "states_at_fermi_level_per_eV_per_atom": 0.36, "unenhanced_sommerfeld_coefficient_mJ_per_K2_per_mol_of_atoms": 0.85, "density_g_per_cm3": 7.34, "volume_Å3_per_atom": 15.39, "magnetic_order": "none", "dimensions_of_bonding": 3, "is_polar": false, "nearest_neighbours_Å": {"Cu–Ga": 2.47, "Sr–Ga": 3.15}, "neighbours": {"Sr": "6 Ga at 3.15 Å and 12 Cu (6 at 3.26 and 6 at 3.49 Å)", "Cu1": "5 Ga (1 at 2.48 and 4 at 2.57 Å), 6 Cu (2 at 2.61 and 4 at 2.97 Å) and 2 Sr at 3.49 Å", "Cu2": "4 Ga (2 at 2.47 and 2 at 2.51 Å), 6 Cu (2 at 2.52 and 4 at 2.97 Å) and 2 Sr at 3.26 Å", "Ga1": "9 Cu (3 at 2.48 and 6 at 2.51 Å)", "Ga2": "6 Cu (2 at 2.47 and 4 at 2.57 Å), 2 Ga at 2.76 Å and 2 Sr at 3.15 Å"}, "lowest_mixture_of_other_formulas": [{"formula": "SrCu9Ga4", "space_group": "I4/mcm", "share_of_atoms": 0.849, "formation_energy_eV_per_atom": -0.21, "structure_is_from": "Alexandria"}, {"formula": "SrGa4", "space_group": "I4/mmm", "share_of_atoms": 0.151, "formation_energy_eV_per_atom": -0.479, "structure_is_from": "the Materials Project"}], "energy_above_that_mixture_meV_per_atom": 86}, "structure": {"cell": {"a": 6.914, "c": 4.089}, "sites": [["Sr", "1a", 0, 0, 0], ["Cu", "3j", 0.5407, 0.4593, 0], ["Cu", "3k", 0.2119, 0.7881, 0.5], ["Ga", "1c", "1/3", "2/3", 0], ["Ga", "3k", 0.7999, 0.2001, 0.5]], "relaxed_in": "r²SCAN", "before_relaxation": {"source": "a calculated one from the Alexandria database", "space_group": "P-6m2", "cell": {"a": 6.987, "c": 4.146}, "sites": [["Sr", "1a", 0, 0, 0], ["Cu", "3j", 0.5407, 0.4593, 0], ["Cu", "3k", 0.2115, 0.7885, 0.5], ["Ga", "1c", "1/3", "2/3", 0], ["Ga", "3k", 0.8005, 0.1995, 0.5]]}}, "notes_on_the_results": {"notes": ["No lower state came from starting with parallel spins."]}, "run_times": {"relaxation_and_ground_state": ["The learned potential PET-MAD, first guess at the structure, which DFT may not use (11 atoms): 19 s on 4 vCPUs (AMD EPYC).", "r²SCAN single point, 5 runs (11 atoms): from 14 s (225 k-points, light settings) to 30 s (588 k-points) on 4 vCPUs (Intel Xeon), summing to 1.8 min.", "r²SCAN relaxation, 2 runs (11 atoms, 4 steps): 5 s (324 k-points) and 18 s (588 k-points) on 16 vCPUs.", "r²SCAN single point with band energies (11 atoms, 360 k-points, bands at 134 k-points): 19 s on 16 vCPUs (Intel Xeon).", "Together these used 20 vCPU-minutes."]}}